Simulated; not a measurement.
{"material": "amorphous B₄₀Mo₃₇W₁₃N₁₀", "nominal_atomic_percent": {"B": 40.0, "Mo": 37.0, "N": 10.0, "W": 13.0}, "how_its_cells_were_made": "The learned potential PET-MAD-S 1.6 cooled 6 melts of about 100 atoms (starting temperature 3700 to 4400 K) at 100 to 120 K/ps, with its pressure corrected to DFT's, to 45% of their starting temperature, and then to 300 K in a few ps. VASP, in r²SCAN at one k-point, without spin, then relaxed each glass's atoms and volume at 0 K. Springs keep nitrogen atoms from pairing while a cell is hot, so a real melt might lose that nitrogen as gas. So fast a quench leaves more disorder than a real glass has, and the composition may really crystallise or unmix.", "cell": "Number 1 of 6. One cell's values scatter about the glass's.", "atoms_in_the_cell": {"B": 40, "Mo": 37, "N": 10, "W": 13}, "structure": {"method": "A learned potential's quench, relaxed in r²SCAN by VASP.", "cubic_cell_side_angstrom": 10.352, "positions_angstrom": {"B": [[2.12, 3.55, 8.69], [1.44, 5.2, 4.79], [0.19, 7.26, 7.68], [9.39, 8.42, 6.98], [7.25, 0.25, 5.42], [3.26, 8.34, 6.02], [7.07, 6.39, 6.76], [4.1, 6.99, 6.85], [7.6, 5.47, 9.76], [7.19, 10.15, 3.74], [10.16, 7.2, 1.53], [5.79, 3.03, 1.82], [1.38, 2.16, 5.16], [4.03, 2.76, 2.36], [4.12, 8.07, 9.75], [5.34, 10.35, 1.93], [3.26, 5.58, 7.28], [4.36, 3.84, 1.02], [2.42, 5.52, 2.7], [2.4, 8.12, 10.31], [6.42, 4.39, 9.21], [8.56, 9.78, 2.66], [8.74, 2.2, 7.88], [4.55, 7.72, 3.51], [8.97, 6.27, 0.47], [5.26, 1.56, 2.61], [3.04, 7.07, 2.78], [0.95, 0.84, 10.32], [7.12, 7.16, 0.34], [9.5, 8.36, 2.6], [9.41, 4.98, 9.61], [6.04, 3.33, 7.76], [9.56, 3.31, 8.96], [1.86, 4.82, 9.86], [7.01, 1.8, 10.16], [5.94, 2.75, 9.33], [8.33, 9.53, 8.7], [5.66, 0.61, 6.19], [5.34, 7.35, 0.58], [5.64, 7.26, 6.58]], "Mo": [[2.45, 3.76, 6.38], [3.02, 0.85, 2.44], [0.34, 9.34, 8.76], [7.31, 1.04, 1.83], [8.18, 3.63, 0.58], [5.25, 4.89, 6.38], [4.72, 1.54, 0.34], [0.99, 1.81, 8.26], [5.16, 9.64, 4.58], [5.69, 6.61, 8.76], [9.09, 1.04, 9.81], [9.12, 6.35, 5.89], [6.14, 9.32, 10.06], [0.93, 8.29, 5.92], [6.41, 6.92, 4.57], [8.89, 1.19, 4.16], [8.01, 4.53, 7.64], [4.15, 2.13, 4.91], [4.31, 1.83, 7.58], [8.73, 8.72, 0.54], [4.19, 4.24, 9.08], [2.36, 10.3, 6.59], [8.31, 6.32, 2.63], [7.39, 3.65, 3.26], [3.21, 6.37, 4.91], [3.35, 6.1, 0.57], [9.33, 0.29, 6.76], [2.11, 3.45, 3.38], [0.5, 4.87, 1.46], [3.89, 8.74, 1.59], [7.18, 8.72, 6.85], [9.89, 4.53, 3.97], [0.53, 4.98, 7.94], [0.62, 6.78, 9.92], [4.67, 4.63, 3.51], [1.02, 9.29, 1.29], [6.89, 0.93, 8.08]], "N": [[9.4, 3.46, 2.18], [4.86, 0.34, 8.98], [3.33, 0.34, 4.58], [0.79, 1.25, 6.2], [8.41, 4.14, 5.46], [5.79, 3.5, 4.76], [0.34, 2.46, 4.13], [1.15, 0.15, 2.89], [0.5, 4.82, 5.86], [6.46, 5.54, 3.07]], "W": [[6.05, 5.23, 1.09], [7.12, 2.52, 5.92], [2.48, 7.53, 8.12], [9.97, 2.99, 6.24], [0.23, 1.77, 1.97], [2.83, 10.24, 9.57], [2.32, 2.75, 0.45], [4.7, 9.25, 7.55], [2.42, 9.02, 3.88], [6.55, 8.53, 2.36], [0.63, 6.97, 3.54], [8.8, 8.74, 4.65], [8.49, 7.18, 8.66]]}}, "density": {"method": "The volume that VASP's r²SCAN gave after the learned potential's quench.", "known_error": "Against 31 measured amorphous metals it was 3% high on average, and its root-mean-square error in a change was 9%.", "g_per_cm3": 9.75}, "resistivity": {"method": "Calculated by the Kubo–Greenwood formula, in r²SCAN without spin, by our plane-wave PAW DFT code, at 500 eV on a shifted 3×3×3 mesh. The formula's delta function is broadened to a half-width of 0.1 eV at 1/e of its height. The conductivity is averaged over the axes. The structure is VASP's relaxed one, with no thermal motion, so the temperature enters only by the Fermi function. Spin–orbit coupling, localisation beyond the cell, and a real sample's impurities, voids and surfaces are left out.", "known_error": "It narrowly missed our bar on 93 measured amorphous metals with under 40% of Mn, Fe and Co. It was about 10% low on average, and the root-mean-square error of the logarithm was 26% (32% among films), against 53% for one constant. By a split made afterwards, the 71 that are based on transition metals give 21% against 28%, with 83% of clearly different pairs in the right order, where our bar is 85%. All ten that measure over 300 µΩ cm came out at 0.4 to 0.7 of that. Only one of the 93 held nitrogen, and none was a boride or phosphide of an early transition metal.", "cautions": ["Some of these results are doubtful; see the notes after them."], "at_300_k_microohm_cm": 161.0, "at_other_broadenings_microohm_cm": {"0.05 eV": 158.0, "0.2 eV": 173.0, "0.4 eV": 168.0}, "notes_on_the_results": {"cautions": ["In this cell, the program found no broadening at which the conductivity is level at 300 K.", "Among the checked alloys that were calculated at 100 to 200 µΩ cm, one constant did as well as this method (22%), so a small difference from another such alloy may not be real."]}}, "density_of_states": {"method": "Our sums over the same levels, in r²SCAN without spin, by our plane-wave PAW DFT code, each broadened by exp(−x²/s²) with s = 0.15 eV, and counting both spins.", "known_error": "It wasn't checked against measurements. A measured Sommerfeld coefficient is larger than the bare one, by the electrons' coupling to vibrations and spins.", "at_the_fermi_level_per_ev_and_atom": 0.41}, "run_times": ["r²SCAN ground state and Kubo–Greenwood sums in our DFT code (100 atoms): 111 s on 16 vCPUs (AMD EPYC)."]}